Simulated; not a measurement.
{"formula": "TaB2", "space_group": "P6/mmm", "property": "the elastic constants, and the bulk, shear and Young's moduli", "method": {"name": "small strains, starting from the crystal as relaxed in r²SCAN+rVV10", "program": "our DFT code", "run_in": "r²SCAN+rVV10", "as_run": ["Our DFT code strained the relaxed crystal, in r²SCAN+rVV10."], "in_general": "The cell is strained slightly along each independent direction, its atoms are relaxed, and the elastic constants are read from the stresses, in the ground state's own method and magnetic order. The moduli are Hill's means for a dense polycrystal at 0 K. They say how a perfect crystal gives at first, and nothing of when it yields or breaks. Our DFT code, VASP or ABINIT gives the forces and stresses, and our own scripts fit the constants to them. Outside our DFT code they also relax the atoms, and they correct VASP's stress for its cutoff."}, "notes": ["Our DFT code strained the relaxed crystal, in r²SCAN+rVV10."], "values": {"bulk_modulus_in_GPa": 321, "shear_modulus_in_GPa": 209, "Young's_modulus_in_GPa": 516}, "structure": {"cell": {"a": 3.087, "c": 3.298}, "sites": [["Ta", "1a", 0, 0, 0], ["B", "2d", "1/3", "2/3", 0.5]], "relaxed_in": "r²SCAN+rVV10", "starting_structure": "a measured one from the Crystallography Open Database"}, "notes_on_the_results": {"notes": ["Elastic constants in GPa (atoms relaxed under strains of about 2%, x along a and y in the plane of a and b): C₁₁ = 631, C₁₂ = 148, C₁₃ = 220, C₃₃ = 463, C₄₄ = 226.", "A polycrystal, by Hill's mean: bulk modulus 321 GPa, shear modulus 209 GPa, Young's modulus 516 GPa, Poisson's ratio 0.23."]}, "run_times": {"this_calculation": ["Our DFT code, r²SCAN+rVV10 relaxation in a fixed cell for the elastic constants, 4 runs (3 atoms, 12,672 k-points): from 7 s (1 step) to 55 s (3 steps) on 16 vCPUs (Intel Xeon), summing to 97 s."]}}